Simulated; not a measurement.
{"series": "on hydroxylated monoclinic ZrO₂(-111), with 4.5 bridging OH per nm²: first a precursor of Zr binds at O–H and loses NMe₂ as HNMe₂; and in this step the grafted group loses NMe₂ as HNMe₂ to another O–H", "what_changes": "the rest of the precursor", "about": "These values are gathered from the members' own records, and the series may have further members that aren't given here. A pair of members is compared in the methods that have both. The methods disagree on it if two put it in opposite orders, each by more than any stated margin, and it's otherwise too close to tell if one is within that margin. Signs are counted likewise. A percentage is null where the mean size is within the margin. Agreement between methods doesn't show that they're right.", "quantities": [{"quantity": "the barrier from the lowest earlier minimum on the surface to the saddle, in eV", "methods_and_checks": ["Plane-wave PAW DFT on slabs in the DFT code, with no zero-point terms. A learned potential proposed the structures, r²SCAN+rVV10 converged them, and any other method is a single point on those. This sort of step missed our check against measurements. Against 4 measured apparent activation energies, of silanes with silica's OH and of water with Al–CH₃, with zero-point terms added, r²SCAN+rVV10 was off by 0.27 eV on average (31% of their mean size), and too low in 2. On the same structures the error was 0.26 eV (30%) in HSE06-D3(BJ), 0.28 eV (33%) in rev-vdW-DF2, 0.48 eV (56%) in RPBE. Of 5 differences over 0.3 eV between those cases, r²SCAN+rVV10 had the right sign in 3, and was off by 0.45 eV (55%) on average. One reference was measured in supercritical CO₂, and one is our slope through two measured rates. No barrier of a metal precursor, or on a nitride, was checked. As a rough test of energies, one molecule's ligand exchanges in r²SCAN+rVV10 released this share of a whole cycle's measured heat, which includes the film's condensation: 72% for Al₂O₃. RPBE has no dispersion term, so can put a state that dispersion binds, as it does a large adsorbed molecule, far too high. The methods' agreement is therefore also counted without it."], "members": [{"member": "Zr(NMe₂)₄", "note": "Its own record lists a doubt. Its largest rise ends at a product far above its lowest.", "r²SCAN+rVV10": 1.2, "HSE06-D3(BJ)": 1.26, "rev-vdW-DF2": 1.09, "RPBE": 0.85, "ωB97M-V": 1.39}, {"member": "ZrCp(NMe₂)₃", "note": "Its own record lists a doubt. Its step draws two distant sites together, and its energies may be far lower at a closer pair.", "r²SCAN+rVV10": 0.83, "HSE06-D3(BJ)": 0.76, "rev-vdW-DF2": 0.69, "RPBE": 0.31, "ωB97M-V": 0.95}], "agreement": {"margin": 0.03, "all methods but RPBE": {"on_each_member's_sign": {"agree": 2, "disagree": 0}, "on_each_pair's_order": {"agree": 1, "disagree": 0}}, "all methods": {"on_each_member's_sign": {"agree": 2, "disagree": 0}, "on_each_pair's_order": {"agree": 1, "disagree": 0}}, "HSE06-D3(BJ) against r²SCAN+rVV10": {"on_each_member's_sign": {"agree": 2, "disagree": 0}, "on_each_pair's_order": {"agree": 1, "disagree": 0}, "mean_difference": -0.005, "mean_absolute_difference_as_percent_of_the_mean_size": 6.4, "mean_absolute_difference_in_changes_between_members_as_percent_of_their_mean_size": 35.1}, "rev-vdW-DF2 against r²SCAN+rVV10": {"on_each_member's_sign": {"agree": 2, "disagree": 0}, "on_each_pair's_order": {"agree": 1, "disagree": 0}, "mean_difference": -0.125, "mean_absolute_difference_as_percent_of_the_mean_size": 12.3, "mean_absolute_difference_in_changes_between_members_as_percent_of_their_mean_size": 8.1}, "ωB97M-V against r²SCAN+rVV10": {"on_each_member's_sign": {"agree": 2, "disagree": 0}, "on_each_pair's_order": {"agree": 1, "disagree": 0}, "mean_difference": 0.155, "mean_absolute_difference_as_percent_of_the_mean_size": 15.3, "mean_absolute_difference_in_changes_between_members_as_percent_of_their_mean_size": 18.9}, "RPBE against r²SCAN+rVV10": {"on_each_member's_sign": {"agree": 2, "disagree": 0}, "on_each_pair's_order": {"agree": 1, "disagree": 0}, "mean_difference": -0.435, "mean_absolute_difference_as_percent_of_the_mean_size": 42.9, "mean_absolute_difference_in_changes_between_members_as_percent_of_their_mean_size": 45.9}}}, {"quantity": "the reaction energy, in eV", "methods_and_checks": ["Plane-wave PAW DFT on slabs in the DFT code, with no zero-point terms. A learned potential proposed the structures, r²SCAN+rVV10 converged them, and any other method is a single point on those. This sort of step missed our check against measurements. Against 4 measured apparent activation energies, of silanes with silica's OH and of water with Al–CH₃, with zero-point terms added, r²SCAN+rVV10 was off by 0.27 eV on average (31% of their mean size), and too low in 2. On the same structures the error was 0.26 eV (30%) in HSE06-D3(BJ), 0.28 eV (33%) in rev-vdW-DF2, 0.48 eV (56%) in RPBE. Of 5 differences over 0.3 eV between those cases, r²SCAN+rVV10 had the right sign in 3, and was off by 0.45 eV (55%) on average. One reference was measured in supercritical CO₂, and one is our slope through two measured rates. No barrier of a metal precursor, or on a nitride, was checked. As a rough test of energies, one molecule's ligand exchanges in r²SCAN+rVV10 released this share of a whole cycle's measured heat, which includes the film's condensation: 72% for Al₂O₃. RPBE has no dispersion term, so can put a state that dispersion binds, as it does a large adsorbed molecule, far too high. The methods' agreement is therefore also counted without it."], "members": [{"member": "Zr(NMe₂)₄", "note": "Its own record lists a doubt. Its largest rise ends at a product far above its lowest.", "r²SCAN+rVV10": 0.64, "HSE06-D3(BJ)": 0.68, "rev-vdW-DF2": 0.42, "RPBE": -0.89, "ωB97M-V": 0.68}, {"member": "ZrCp(NMe₂)₃", "note": "Its own record lists a doubt. Its step draws two distant sites together, and its energies may be far lower at a closer pair.", "r²SCAN+rVV10": 0.66, "HSE06-D3(BJ)": 0.62, "rev-vdW-DF2": 0.43, "RPBE": -0.9, "ωB97M-V": 0.74}], "agreement": {"margin": 0.03, "all methods but RPBE": {"on_each_member's_sign": {"agree": 2, "disagree": 0}, "on_each_pair's_order": {"agree": 0, "disagree": 1}}, "all methods": {"on_each_member's_sign": {"agree": 0, "disagree": 2}, "on_each_pair's_order": {"agree": 0, "disagree": 1}}, "HSE06-D3(BJ) against r²SCAN+rVV10": {"on_each_member's_sign": {"agree": 2, "disagree": 0}, "on_each_pair's_order": {"agree": 0, "disagree": 0, "too_close_to_tell": 1}, "mean_difference": 0.0, "mean_absolute_difference_as_percent_of_the_mean_size": 6.2, "mean_absolute_difference_in_changes_between_members_as_percent_of_their_mean_size": null}, "rev-vdW-DF2 against r²SCAN+rVV10": {"on_each_member's_sign": {"agree": 2, "disagree": 0}, "on_each_pair's_order": {"agree": 0, "disagree": 0, "too_close_to_tell": 1}, "mean_difference": -0.225, "mean_absolute_difference_as_percent_of_the_mean_size": 34.6, "mean_absolute_difference_in_changes_between_members_as_percent_of_their_mean_size": null}, "ωB97M-V against r²SCAN+rVV10": {"on_each_member's_sign": {"agree": 2, "disagree": 0}, "on_each_pair's_order": {"agree": 0, "disagree": 0, "too_close_to_tell": 1}, "mean_difference": 0.06, "mean_absolute_difference_as_percent_of_the_mean_size": 9.2, "mean_absolute_difference_in_changes_between_members_as_percent_of_their_mean_size": null}, "RPBE against r²SCAN+rVV10": {"on_each_member's_sign": {"agree": 0, "disagree": 2}, "on_each_pair's_order": {"agree": 0, "disagree": 0, "too_close_to_tell": 1}, "mean_difference": -1.54, "mean_absolute_difference_as_percent_of_the_mean_size": 237.7, "mean_absolute_difference_in_changes_between_members_as_percent_of_their_mean_size": null}}}]}